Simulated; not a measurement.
{"formula": "CdS", "space_group": "F-43m", "property": "point defect", "of": {"defect": "S vacancy"}, "method": {"name": "HSE06 supercell at one k-point, with the atoms relaxed from where r²SCAN left them after a search in PBEsol, and corrected for its size, with r²SCAN's changes of energy in a larger supercell of 128 atoms", "program": "VASP 6.6.1, with our DFT code for the band gap and the permittivities, and pydefect 0.10.1 for the correction", "known_error": "Seven anion vacancies' levels were 0.5 eV from measured ones on average; those tests had no larger supercell and no relaxation in the hybrid."}, "notes": ["The remaining notes are on the crystal's structure and ground state.", "The gap in r²SCAN is typically 20 to 30% too narrow, by our tests."], "caution": "Some of these results are doubtful; see the notes after them.", "structure": {"cell": {"a": 5.878}, "sites": [["Cd", "4a", 0, 0, 0], ["S", "4c", 0.25, 0.25, 0.25]], "relaxed_in": "r²SCAN", "starting_structure": "a measured one from the Crystallography Open Database"}, "values": {"host_band_gap_eV": 2.11, "stable_charges": [2, 0], "transition_levels": [{"charges": "+2/0", "above_valence_band_eV": 1.47, "below_conduction_band_eV": 0.64}]}, "ground_state": {"method": "r²SCAN", "program": "our DFT code", "energy_above_hull_meV_per_atom": 0, "magnetic_order": "none"}, "notes_on_the_results": {"notes": ["Charges from +2 to −2 were calculated, in a supercell of 54 atoms whose images lie 12.5 Å apart. There, at one mean-value k-point, away from Γ, VASP relaxed 13 defect structures with PBEsol, and then, with r²SCAN, the best at each charge that the defect held. A relaxation stops, often at its first step in the second functional, once it is predicted to gain under 4 meV more in the first or 8 meV in the second, and that gain is counted. One that runs out of steps may have up to 50 meV left. The size correction (after Kumagai and Oba) uses a static permittivity of 9.1.", "VASP then relaxed the perfect cell and five of the defect's structures in HSE06, on the same lattice. The perfect cell's atoms hardly moved. The valence-band top is the perfect cell's highest level, moved by r²SCAN's step from its k-point to the true top, and the gap of 2.1 eV is HSE06's by our DFT code.", "With r²SCAN, VASP also relaxed the states that are stable or nearly so in a larger supercell, of 128 atoms whose images lie 16.6 Å apart, and corrected them likewise. That changed their energies by −0.03 eV at +2, +0.02 eV at +1 and −0.13 eV at 0. HSE06 wasn't run in that cell, and its energies at those charges are given the same changes.", "As the Fermi level rises through the gap, the defect's charge goes from +2 to 0. (+2/0) lies 1.47 eV above the valence-band top and 0.64 eV below the conduction-band bottom. It takes more than one electron at once (negative U), and there the charge +1 lies 0.46 eV higher. No negative state was found to be stable in the gap.", "Counting from the valence-band top, the study from r²SCAN's energies, in the same gap, has (+2/0) at 1.30 eV.", "At a charge of +2, its 4 nearest Cd (at first 2.55 Å away) move about 0.6 Å outwards. At a charge of 0, its 4 nearest Cd (at first 2.55 Å away) move by up to 0.6 Å inwards.", "The defect's own relaxation in HSE06 gained 0.00 eV at +2, 0.00 eV at +1, 0.02 eV at 0, 0.04 eV at −1 and 0.02 eV at −2.", "The following capture's numbers are only for information, and aren't settled, since one of its two states isn't counted as stable. At a charge of +1 the defect can capture an electron from the conduction-band bottom, which frees 1.10 eV. The atoms then move, by 13.3 amu^½ Å in mass-weighted distance, and give 1.00 eV to phonons, so the emission peaks at 0.11 eV. Of that relaxation, 0.12 eV is the correction for the cell's size, mostly for the ions' polarisation beyond it. The motion and its forces are only those within the cell. By the forces that set off that motion, the phonons' mean energy is 10 meV, and so the Huang–Rhys factor is 101. That makes the band 0.23 eV wide at half its height in the cold, and 0.54 eV at 300 K. The two states' parabolas cross 0.00 eV up, which is the classical barrier to capture without light. Any error in HSE06's gap passes into these energies. This capture is at the level (+1/0), 1.00 eV above the valence-band top and 1.10 eV below the conduction-band bottom. That isn't among the levels above, since the state at a charge of +1 misses being stable by 0.46 eV where it comes nearest. In that state, with one unpaired electron and 31% of the atoms' spin on two Cd, its 4 nearest Cd (at first 2.55 Å away) move by 0.1 to 0.3 Å outwards.", "Another form of this crystal is 3 meV per atom lower, so this one may be unstable to a distortion that this supercell can't hold."]}, "run_times": {"this_property": ["Our DFT code, r²SCAN single point (2 atoms, 6×6×6 k-mesh): 3 s on 4 vCPUs (AMD EPYC).", "Our DFT code, HSE06 single point (2 atoms, 6×6×6 k-mesh): 4 s on 16 vCPUs (AMD EPYC).", "Our DFT code, r²SCAN single point with band energies (2 atoms, 7×7×7 k-mesh, bands at 4 k-points): 4 s on 4 vCPUs (AMD EPYC).", "Our DFT code, r²SCAN DFPT Γ-point phonons, permittivity and Born charges with their ground state (2 atoms, 7×7×7 k-mesh, 9×9×9 k-mesh for the density and further k-points of its own for the field's response): 11 s on 4 vCPUs (AMD EPYC).", "pydefect, finite-size charge corrections, 21 runs: 2 to 3 s each on 4 vCPUs, summing to 48 s.", "Its runs, timed or not, include those on the perfect crystal, and the semilocal search for the defect's structures."]}}